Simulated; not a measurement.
{"formula": "TlBaMnCl5", "space_group": "C2/c", "property": "electric field gradients and quadrupole couplings", "method": {"name": "r²SCAN+U+rVV10 (U = 1.7 eV on Mn)", "program": "dft", "known_error": "In our tests on 74 crystals, none a known magnet or with a U, 83 quadrupole couplings lay typically 10% from the measured ones, but small ones can be far off, and in four salts with nearly degenerate d orbitals Fe's Mössbauer splittings were mostly 1.6 to 3 times too large."}, "notes": ["The gradients are for atoms at rest. Vzz is the tensor's principal value of largest size. A coupling is the size of eQVzz/h, for the isotope's tabulated quadrupole moment Q (Stone, IAEA, INDC(NDS)-0833, 2021). A site's number counts its element's sites in the structure's order.", "Spin–orbit coupling is left out, which can move the gradients at and beside Tl. In our tests it moved some heavy elements' by next to nothing, and Bi's in Bi₂Se₃ by over half.", "We haven't compared a gradient at Tl with measurement, so the known error doesn't cover it.", "The gradients are those of the magnetic state, whose order, uneven filling of the orbitals or slight distortion can give a site a gradient or an asymmetry that the structure's symmetry forbids. Where it makes a site's atoms differ, the largest is given. An NQR line leaves out the hyperfine field of that order, which would split it.", "The remaining notes are on the crystal's structure and ground state.", "In our tests on five chlorides and bromides, the gap in r²SCAN with a U was up to 1.5 eV too narrow.", "With spin–orbit coupling a gap in r²SCAN+U+rVV10 is usually too narrow, so it needn't be nearer the real one than the gap without.", "r²SCAN+U+rVV10 can choose the wrong magnetic order, or give one to a crystal that really has none."], "caution": "The crystal's structure or ground state is in some doubt; see the notes after the results.", "structure": {"cell": {"a": 8.999, "b": 12.685, "c": 9.956, "beta": 109.08}, "sites": [["Tl", "4e", 0, 0.3605, 0.25], ["Ba", "4a", 0, 0, 0], ["Mn", "4e", 0, 0.6808, 0.25], ["Cl", "4e", 0, 0.1244, 0.25], ["Cl", "8f", 0.1435, 0.2052, 0.6486], ["Cl", "8f", 0.1559, 0.4243, 0.9429]], "relaxed_in": "r²SCAN+U+rVV10 (U = 1.7 eV on Mn)", "starting_structure": "a calculated one from the Alexandria database"}, "values": {"sites": {"Tl": {"Vzz_1e21_V_per_m2": 14.2, "asymmetry": 0.45}, "Ba": {"Vzz_1e21_V_per_m2": -9.88, "asymmetry": 0.37, "isotope": "137Ba", "quadrupole_coupling_size_MHz": 56.4, "highest_NQR_line_MHz": 28.8}, "Mn": {"Vzz_1e21_V_per_m2": 1.53, "asymmetry": 0.43, "isotope": "55Mn", "quadrupole_coupling_size_MHz": 12.2, "highest_NQR_line_MHz": 3.54}, "Cl1": {"Vzz_1e21_V_per_m2": 3.06, "asymmetry": 0.69, "Vzz_axis": "along b (towards a neighbouring Tl)", "isotope": "35Cl", "quadrupole_coupling_size_MHz": 6.05, "highest_NQR_line_MHz": 3.25}, "Cl2": {"Vzz_1e21_V_per_m2": 6.86, "asymmetry": 0.24, "Vzz_axis": "towards a neighbouring Mn", "isotope": "35Cl", "quadrupole_coupling_size_MHz": 13.6, "highest_NQR_line_MHz": 6.84}, "Cl3": {"Vzz_1e21_V_per_m2": 6.49, "asymmetry": 0.17, "Vzz_axis": "towards a neighbouring Mn", "isotope": "35Cl", "quadrupole_coupling_size_MHz": 12.8, "highest_NQR_line_MHz": 6.44}}}, "ground_state": {"method": "r²SCAN+U+rVV10", "program": "dft", "energy_above_hull_meV_per_atom": 138, "magnetic_order": "antiferromagnetic", "kind_of_order_is_decided_in_this_method": false}, "notes_on_the_results": {"notes": ["By Löwdin's projections, Cl1's p orbital along the axis of Vzz holds 1.79 electrons, and the two across it 1.86 each on average; Cl2's p orbital along the axis of Vzz holds 1.80 electrons, and the two across it 1.89 each on average; Cl3's p orbital along the axis of Vzz holds 1.81 electrons, and the two across it 1.89 each on average. These counts move charge from anions to cations, so they compare only between sites with like neighbours, and to about 0.03 electron. In our tests an imbalance of under 0.2 electron followed the gradient poorly.", "The remaining notes are on the crystal's structure and ground state.", "The magnetic order is undecided, since the lowest states are too close to rank with confidence.", "The gap depends on the order: in r²SCAN+U+rVV10 and on the same k-points, another state, with a net moment of 5.0 μB per formula unit, has a gap that is 0.06 eV narrower."]}, "run_times": {"this_property": ["r²SCAN+U+rVV10 single point with electric field gradients (16 atoms, 84 k-points, spin-polarised): 79 s on 16 vCPUs (Intel Xeon).", "r²SCAN+U+rVV10 single point (16 atoms, 84 k-points, spin-polarised): 95 s on 16 vCPUs (Intel Xeon).", "Together these used 46 vCPU-minutes."]}}